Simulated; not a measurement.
{"material": "amorphous Zr₂Al₂O₇", "defect": "interstitial F", "method": "These results are calculated by density functional theory, in the hybrid HSE06 unless a key names another functional. The film is modelled by 6 periodic cells, with no surface, which were chosen from 8 for a low energy and a wide gap. First the learned potential PET-MAD-S 1.6 quenched them from the melt at about 60 K/ps, with springs to keep hot anions from pairing. r²SCAN then aged each by keeping whichever of over 100 local disturbances lowered it, and r²SCAN+rVV10 relaxed it to zero stress. Plain r²SCAN then relaxed its atoms once more. Each site is a random hollow of a cell. The film only relaxes about the defect, and isn't melted or annealed with it, so an impurity that was there during growth may be bonded otherwise. The search can move the defect by a bond or more, and to another place at each charge. Our plane-wave PAW DFT code relaxed each charge at fixed volume and spin, first in r²SCAN (500 eV) from distorted starts and from the neighbouring charges' structures, and then in HSE06 (450 eV) from the best of those, at Γ. Spin–orbit coupling and zero-point motion are left out. Charged cells have Kumagai and Oba's correction, and vertical levels that of Gake et al., both in our own code, with the film's dielectric constants from perturbation theory in r²SCAN, at Γ in one to three of its cells.", "known_error": "In our tests, mostly on vacancies, H and main-group guests in oxides and nitrides, a site's thermodynamic level in HSE06 moved by 0.05 eV in VASP at the same structures (root mean square), by 0.2 in a cell four times as large, and by 0.2 with 60% more starts, which moved a mean of six sites by 0.1. Most hardly moved, and a few by 1 eV or more. Those starts moved HSE06's vertical levels by 0.4 eV, and formation energies in both HSE06 and r²SCAN by 0.2, apart from two sites in Si₃N₄. Where we compared them, HSE06's gaps of such cells lay from about 1.5 eV under measured ones (SiO₂ and AlN) to about 1 over (Nb₂O₅), so whether a level near an edge is in a real film's gap isn't settled.", "check_against_measurements": "In HSE06, eleven vertical levels in amorphous oxides were 0.9 eV from measured absorption, photoemission and detrapping energies (root mean square), which misses our bar of 0.6, though an absorption also has the attraction that these leave out. The error in a change was 1.2 eV, against 2.1 for predicting none. HSE06's thermodynamic levels in two silicate glasses failed against redox potentials in melts: under 80% of pairs were in order, and changes were worse than predicting none. A melt compensates each charge and these cells don't, and the errors follow the defect's charge, by about 1 eV for each unit.", "definitions": "A level is the Fermi level at which two relaxed charges are equal in energy, whatever barrier lies between them. A vertical level keeps the atoms of its first charge, and has no attraction between electron and hole. Each method's edges are its own highest filled and lowest empty levels of the same cell with nothing added. They can be tail states, and they and the film's own traps can lie on the miscoordinated atoms that a fast quench leaves. U is the level at which a charge gains an electron less that at which it loses one. It is given only at sites where every carrier is on or beside the defect, so its mean needn't be the difference of the mean levels. A carrier counts as spread if under about half of it lies in a sphere of 15 atoms' volume. So small a cell can't hold a shallow, hydrogen-like state. A state with no unpaired electron is spin-restricted. Each method has its own state of each charge, which is the lowest that it found, except that one with a spread carrier has to be 0.7 eV lower to count, and one with a carrier trapped elsewhere 0.5 eV. Charges that weren't tried can be lower, as the film itself can trap further carriers. A bond is any contact within 0.45 Å of the covalent radii's sum that no third atom bridges at over 80°. Formation energies have the Fermi level at the method's own valence edge, and exchange atoms with F₂ molecules. They leave out what the glass itself gained, where undoing the defect shows a gain.", "charges_tried": ["0", "−1"], "sites": 6, "levels": [{"charges": "0/−1", "above_valence_edge_in_hse06_ev": {"mean": 1.01, "standard_deviation": 0.17, "sites": 6}, "below_conduction_edge_in_hse06_ev": {"mean": 4.26, "standard_deviation": 0.27, "sites": 6}, "above_valence_edge_by_site_in_hse06_ev": [1.19, 0.95, 1.24, 0.83, 0.91, 0.93], "above_valence_edge_where_all_carriers_are_on_or_beside_the_defect_in_hse06_ev": {"mean": 0.99, "standard_deviation": 0.18, "sites": 4}, "above_valence_edge_in_r2scan_ev": {"mean": 0.34, "standard_deviation": 0.16, "sites": 6}, "notes_on_hse06": ["At 4 of the 6 sites the spin changes on the atoms beside the F, and hardly on the F itself.", "At 2 of the 6 sites a carrier lies mainly on the film's atoms beyond the defect's first neighbours at charge 0, in a trap that the film has anyway or that the defect made."]}], "vertical_levels": [{"from_charge": "0", "to_charge": "−1", "above_valence_edge_in_hse06_ev": {"mean": 3.21, "standard_deviation": 0.28, "sites": 4}, "below_conduction_edge_in_hse06_ev": {"mean": 2.07, "standard_deviation": 0.35, "sites": 4}, "above_valence_edge_by_site_in_hse06_ev": [null, 3.16, 2.97, 3.61, null, 3.1], "notes_on_hse06": ["At 2 of the 6 sites there is no value, as a carrier lay away from the defect, the orbital nearest the gap wasn't the defect's, the changed state wasn't found on it, or a calculation failed. The mean leaves such sites out."]}], "states_in_hse06": [{"charge": "0", "sites_by_where_its_carriers_lie": {"on or beside the defect": 4, "some trapped elsewhere in the film": 2}, "sites_where_it_is_the_lowest_of_the_charges_tried_somewhere_in_the_gap": 6, "sites_by_unpaired_electrons": {"1": 6}, "sites_by_element_with_most_spin": {"O": 6}, "the_guests_spin_and_bonds_are_of": "the 4 of these sites with no carrier elsewhere", "spin_on_the_added_F_where_the_state_has_unpaired_electrons": {"mean": 0.03, "standard_deviation": 0.05, "sites": 4}, "bonds_of_the_added_F": {"Zr": {"mean_number": 2.2, "mean_length_angstrom": 2.28}, "Al": {"mean_number": 0.2, "mean_length_angstrom": 1.87}}, "formation_energy_in_hse06_ev": {"mean": -0.79, "standard_deviation": 0.24, "sites": 6}, "formation_energy_in_r2scan_ev": {"mean": -1.19, "standard_deviation": 0.23, "sites": 6}}, {"charge": "−1", "sites_where_it_is_the_lowest_of_the_charges_tried_somewhere_in_the_gap": 6, "sites_by_unpaired_electrons": {"0": 6}, "bonds_of_the_added_F": {"Zr": {"mean_number": 1.7, "mean_length_angstrom": 2.24}, "Al": {"mean_number": 0.8, "mean_length_angstrom": 1.91}}, "formation_energy_in_hse06_ev": {"mean": 0.22, "standard_deviation": 0.33, "sites": 6}, "formation_energy_in_r2scan_ev": {"mean": -0.85, "standard_deviation": 0.32, "sites": 6}}], "film": {"cells": 6, "atoms_in_a_cell": {"Al": 20, "O": 70, "Zr": 20}, "atoms_of_all_its_cells_by_number_of_bonds_in_r2scan": {"Al": {"4": 47, "5": 56, "6": 17}, "O": {"2": 7, "3": 295, "4": 111, "5": 7}, "Zr": {"5": 6, "6": 38, "7": 58, "8": 18}}, "density_in_r2scan_rvv10_g_per_cm3": 4.6, "static_dielectric_constant_in_r2scan": 15.85, "electronic_dielectric_constant_in_r2scan": 3.96, "gap_in_hse06_ev": 5.27, "gap_in_r2scan_ev": 4.08, "cells_found_to_trap_one_hole_stably_with_nothing_added_in_hse06": "6 of 6", "level_of_that_hole_above_valence_edge_in_hse06_ev": {"mean": 0.92, "standard_deviation": 0.11, "sites": 6}, "cells_found_to_trap_one_electron_stably_with_nothing_added_in_hse06": "6 of 6", "level_of_that_electron_above_valence_edge_in_hse06_ev": {"mean": 4.69, "standard_deviation": 0.18, "sites": 6}}, "run_times": ["a batch of r²SCAN relaxations in our DFT code, 59 runs (110 to 111 atoms): 10 to 778 s each on 16 vCPUs (AMD EPYC).", "a batch of HSE06 relaxations in our DFT code, 26 runs (2 to 111 atoms): 12 to 328 s each on 16 vCPUs (AMD EPYC).", "a batch of HSE06 single points in our DFT code, 4 runs (111 atoms): 28 to 102 s each on 16 vCPUs (AMD EPYC)."]}